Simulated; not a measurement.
{"formula": "BaScHS2", "space_group": "P4/mmm", "property": "electric field gradients and quadrupole couplings", "method": {"name": "r²SCAN", "program": "dft", "known_error": "In our tests on 74 crystals, 83 quadrupole couplings of various elements lay typically 10% from the measured ones, and within 25% four times in five, though small ones can be far off."}, "notes": ["The gradients are for atoms at rest. Vzz is the tensor's principal value of largest size. A coupling is the size of eQVzz/h, for the isotope's tabulated quadrupole moment Q (Stone, IAEA, INDC(NDS)-0833, 2021).", "Our tests had no ²H.", "The remaining notes are on the crystal's structure and ground state.", "The gap in r²SCAN is typically 20 to 30% too narrow, by our tests."], "values": {"sites": {"Ba": {"Vzz_1e21_V_per_m2": -0.96, "asymmetry": 0.0, "isotope": "137Ba", "quadrupole_coupling_size_MHz": 5.47, "highest_NQR_line_MHz": 2.74}, "Sc": {"Vzz_1e21_V_per_m2": 1.48, "asymmetry": 0.0, "Vzz_axis": "along c (towards a neighbouring H)", "isotope": "45Sc", "quadrupole_coupling_size_MHz": 7.87, "highest_NQR_line_MHz": 1.69}, "H": {"Vzz_1e21_V_per_m2": 0.72, "asymmetry": 0.0, "isotope": "2H", "quadrupole_coupling_size_MHz": 0.05, "highest_NQR_line_MHz": 0.037}, "S": {"Vzz_1e21_V_per_m2": -1.52, "asymmetry": 0.5, "isotope": "33S", "quadrupole_coupling_size_MHz": 2.55, "highest_NQR_line_MHz": 1.33}}}, "structure": {"cell": {"a": 5.074, "c": 4.132}, "sites": [["Ba", "1a", 0, 0, 0], ["Sc", "1d", 0.5, 0.5, 0.5], ["H", "1c", 0.5, 0.5, 0], ["S", "2e", 0, 0.5, 0.5]], "relaxed_in": "r²SCAN", "starting_structure": "a calculated one from the Alexandria database"}, "ground_state": {"method": "r²SCAN", "program": "dft", "energy_above_hull_meV_per_atom": 32, "magnetic_order": "none"}, "run_times": {"this_property": ["r²SCAN single point with electric field gradients (5 atoms, 360 k-points): 6 s on 4 vCPUs (Intel Xeon)."]}}